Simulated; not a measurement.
{"formula": "CeYbS3", "space_group": "Cmcm", "property": "relaxed structure and formation energy", "method": {"name": "r²SCAN", "program": "dft", "known_error": "On compounds other than oxides and halides in our tests, it missed measured formation enthalpies by 0.06 eV per atom and volumes by 1.6% on average."}, "notes": ["A learned potential took the relaxation's first steps, and DFT finished it. No distortion of lower symmetry was looked for, except any that an order of spins or orbitals brings, so the crystal may be unstable against one.", "The hull is built from a list of measured and predicted phases of these elements, in the same method. Most of those were relaxed by a learned potential and then loosely by DFT, which in a few left the potential's cell as it was.", "The states at the Fermi level are averaged over about 0.1 eV.", "A label such as S1 counts that element's sites, in the structure's order.", "The formation energy is relative to fcc Ce, fcc Yb and orthorhombic S₈.", "r²SCAN leaves the 4f electron of trivalent Ce at the Fermi level, which can make an insulator a metal. A partly filled 4f shell has several states in r²SCAN, and a calculation can end in one that is up to 0.1 eV per atom above the lowest. r²SCAN binds trivalent Yb too weakly, by about 0.6 eV for each Yb atom beyond its usual error, and divalent YbCl₂ by 0.4, in our tests against measurement. It also puts Yb's filled 4f levels too high, which narrows the gap of a compound of divalent Yb or closes it.", "r²SCAN can give a metal moments that are too large, or that the real one lacks, and can choose the wrong order.", "The moment on Ce is the spin alone, without the orbital moment, which opposes the spin and is usually larger."], "caution": "Some of these results are doubtful; see the notes after them.", "structure": {"cell": {"a": 3.898, "b": 12.758, "c": 9.374}, "sites": [["Ce", "4c", 0, 0.2516, 0.25], ["Yb", "4a", 0, 0, 0], ["S", "4c", 0, 0.9049, 0.25], ["S", "8f", 0, 0.3565, 0.566]], "relaxed_in": "r²SCAN", "before_relaxation": {"source": "a calculated one from the Materials Project", "space_group": "Cmcm", "cell": {"a": 3.868, "b": 13.201, "c": 9.241}, "sites": [["Ce", "4c", 0, 0.2496, 0.25], ["Yb", "4a", 0, 0, 0], ["S", "4c", 0, 0.8938, 0.25], ["S", "8f", 0, 0.3502, 0.5715]]}}, "values": {"formation_energy_eV_per_atom": -2.278, "energy_above_hull_meV_per_atom": 0, "cohesive_energy_eV_per_atom": 5.25, "band_gap_eV": 0.0, "states_at_fermi_level_per_eV_per_atom": 1.59, "unenhanced_sommerfeld_coefficient_mJ_per_K2_per_mol_of_atoms": 3.75, "density_g_per_cm3": 5.83, "volume_Å3_per_atom": 23.31, "magnetic_order": "antiferromagnetic", "kind_of_order_is_decided_in_this_method": true, "net_moment_μB_per_formula_unit": 0.0, "dimensions_of_bonding": 3, "is_polar": false, "nearest_neighbours_Å": {"Yb–S": 2.64, "Ce–S": 2.76}, "neighbours": {"Ce": "8 S (2 at 2.76, 4 at 2.95 and 2 at 3.25 Å)", "Yb": "6 S (2 at 2.64 and 4 at 2.74 Å) [YbS₆ octahedron, angles 84 to 96°]", "S1": "2 Yb at 2.64 Å and 2 Ce at 2.76 Å", "S2": "2 Yb at 2.74 Å and 3 Ce (2 at 2.95 and 1 at 3.25 Å)"}, "shortest_distances_of_other_pairs_Å": {"Ce–Ce": 3.9, "Yb–Yb": 3.9, "Ce–Yb": 3.97}, "lowest_mixture_of_other_formulas": [{"formula": "Yb8S11", "space_group": "Cmcm", "share_of_atoms": 0.475, "formation_energy_eV_per_atom": -2.197, "structure_is_by_analogy": true}, {"formula": "Ce3S5", "space_group": "Pnma", "share_of_atoms": 0.4, "formation_energy_eV_per_atom": -2.314, "structure_is_by_analogy": true}, {"formula": "Ce2S3", "space_group": "Pnma", "share_of_atoms": 0.125, "formation_energy_eV_per_atom": -2.422, "structure_is_from": "the Materials Project"}], "energy_above_that_mixture_meV_per_atom": -5}, "measured": ["Measured on CeYbS3 (Pnma): band gap 1.3 eV (diffuse reflectance).", "Measured on YbCeS3 (Pnma): optical gap 1.3 eV (roughly, at an unstated temperature, by diffuse reflectance).", "Measured on YbCeS3 (Pnma): volume 22.73 Å³/atom (193 K, diffraction)."], "notes_on_the_results": {"notes": ["Through its 8 S, Ce shares faces with 2 Ce, edges with 4 Ce and 6 Yb, and corners with 4 Yb. Through its 6 S, Yb shares edges with 6 Ce and 2 Yb, and corners with 4 Ce and 2 Yb (Yb–S–Yb 125°).", "By an estimate, a mixture with CeYb₂S₄ (structure by analogy, space group I-42d), which is not calculated here, lies about 4 meV per atom below the lowest calculated mixture of competing phases. The estimate rests on a stored DFT result in the DFT code's r²SCAN.", "No other structure of this formula was found to lie lower.", "The relaxed crystal is itself among the listed phases, one from the Materials Project, and the Materials Project or the COD lists a sample in its space group.", "Its bands and formation energy have no values with spin–orbit coupling, since the further runs for that didn't find the crystal's magnetic state again. Those runs have no gap, with the coupling or without it.", "With an open 4f shell on Yb, the crystal may really have a gap: in our tests r²SCAN left none in NaYbS₂, to which HSE06 gave 2.2 eV."]}, "run_times": {"relaxation_and_ground_state": ["r²SCAN single point, 2 runs (10 atoms): 3.5 min (240 k-points, light settings) and 7.1 min (48 k-points, spin-polarised) on 4 vCPUs (AMD EPYC).", "r²SCAN single point, 15 runs (spin-polarised): from 3.5 min (10 atoms, 240 k-points, light settings) to 59 min (20 atoms, 240 k-points) on 16 vCPUs, summing to 3.5 h.", "r²SCAN relaxation, with its SCF unconverged, 4 runs (spin-polarised): from 87 s (10 atoms, 160 k-points) to 5.4 min (20 atoms, 240 k-points) on 16 vCPUs (AMD EPYC), summing to 12 min.", "r²SCAN relaxation, 2 runs (10 atoms, 160 k-points, spin-polarised): 4.8 min (2 steps) and 12 min (8 steps) on 16 vCPUs (AMD EPYC).", "r²SCAN relaxation, 2 runs (20 atoms, spin-polarised): 14 min (80 k-points, 7 steps) and 18 min (240 k-points, 2 steps) on 32 vCPUs (AMD EPYC).", "r²SCAN single point with band energies, 3 runs (20 atoms, 240 k-points, bands at 162 k-points, spin-polarised): 26 to 69 min each on 16 vCPUs (AMD EPYC), summing to 2.2 h.", "r²SCAN single point with band energies, with its SCF unconverged (20 atoms, 240 k-points, bands at 162 k-points, spin-polarised): 61 min on 16 vCPUs (AMD EPYC).", "r²SCAN single point with density of states (20 atoms, 40 k-points, 320-point k-mesh for the density of states, spin-polarised): 9.0 min on 16 vCPUs (AMD EPYC).", "r²SCAN+SOC single point with density of states (20 atoms, 40 k-points, 320-point k-mesh for the density of states): 57 min on 16 vCPUs (AMD EPYC).", "Together these used 150 vCPU-hours."]}}